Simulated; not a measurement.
{"formula": "Li4Ba", "space_group": "P6_3/mmc", "property": "optical response and colour of a metal", "method": {"name": "r²SCAN", "program": "dft", "known_error": "In our tests on 21 metals, its reflectance near 633 nm missed the measured one by 4 percentage points in the median, but by 19 to 28 in copper, TiN and AuAl₂, and in an earlier test by 38 in VN."}, "notes": ["The spectrum is that of independent particles, without local fields or spin–orbit coupling. The free electrons' damping isn't calculated, but taken as 0.1 eV. The transitions between bands are smeared by 0.1 eV, and their lifetimes, which would smooth peaks and dips, are left out.", "A reflectance is a flat surface's at normal incidence, and the colour is that of its mirror reflection in daylight. They and ε are means over polarisations. The film is free-standing and has that mean ε, and the sunlight is AM1.5G. The sphere is far smaller than the wavelength, and a value for a range is a mean over photon energy.", "The lowest plasmon is taken as the first energy at which ε₁ rises through zero with an ε₂ under 2, or under 5 if that zero is sharp. The strongest peak of energy loss can lie far higher."], "values": {"unscreened_plasma_energy_of_free_electrons_eV": 2.65, "least_unscreened_plasma_energy_over_polarisations_eV": 2.4, "polarisation_of_plasmon_and_onset": "along c", "lowest_plasmon_eV": 6.05, "interband_onset_eV": null, "reflectance_percent": {"450 nm": 78, "550 nm": 81, "633 nm": 81, "650 nm": 81}, "permittivity_at_633_nm": {"ε1": -9.8, "ε2": 4.0}, "interband_ε2": {"0.5 eV": 94, "0.75 eV": 39, "1 eV": 22, "1.25 eV": 13, "1.5 eV": 7.4, "2 eV": 3.7, "3 eV": 1.1, "5 eV": 0.77}, "plasmonic_quality_−ε1/ε2_at_633_nm": 2.5, "colour_CIELAB": {"L*": 92, "a*": -1, "b*": 2, "C*": 2}, "sunlight_absorbed_by_an_opaque_piece_percent": 19, "daylight_through_a_10_nm_film_percent": 63, "width_of_hyperbolic_range_eV": 0.0, "absorption_of_a_small_sphere_in_water_um2_per_um3": {"400 to 700 nm": 94, "700 to 1350 nm": 4.5}, "mean_interband_ε2_from_800_to_2500_nm": 29}, "structure": {"cell": {"a": 10.892, "c": 8.993}, "sites": [["Li", "2a", 0, 0, 0], ["Li", "4f", "1/3", "2/3", 0.0858], ["Li", "6h", 0.9008, 0.8016, 0.25], ["Li", "12k", 0.163, 0.326, 0.0664], ["Ba", "6h", 0.5277, 0.0554, 0.25]], "relaxed_in": "r²SCAN", "starting_structure": "a measured one from the Crystallography Open Database"}, "ground_state": {"method": "r²SCAN", "program": "dft", "energy_above_hull_meV_per_atom": 0, "magnetic_order": "none"}, "notes_on_the_results": {"notes": ["The free electrons' plasma energy is 2.65 eV (2.4 across c and 3.1 along c). The plasmon is given for light polarised along c, where the crystal conducts best. With the transitions between bands, the lowest plasmon lies at 6.05 eV, where that polarisation's ε₁ rises through zero and ε₂, with the free electrons' part, is 0.64. By axis, the lowest plasmons are: 6.03 eV across c and 6.05 eV along c.", "For light polarised along c, the ε₂ of the transitions between bands is already over 1 at 0.3 eV, the lowest energy that is looked at, so no onset is given. But it falls under 1 higher up. Counting only energies below 5 eV, it stays there longest from 3.03 eV, and that stretch ends at 15.16 eV. A clear window, in which it stays under 1 just above the plasmon, is looked for only where the plasmon lies under 5 eV.", "At 633 nm, depending on the polarisation, it reflects 80% across c and 82% along c, a contrast of 2 points.", "Between 0.5 and 5 eV, a small sphere of it in water absorbs with its most prominent peak at 3.04 eV, where its cross-section for each volume is 281 μm² per μm³ and ε is −3.2 + 1.0i for the polarisation that absorbs most. The sphere's plasmon needs ε₁ near −3.5 and a small ε₂.", "From 6.19 eV to 6.36 eV, ε₁ is negative for one polarisation and positive for another. But to count as hyperbolic it has to be larger in size than ε₂ in both, and no such range is 0.05 eV wide. Within that stretch it comes nearest at 6.28 eV, where ε is 0.07 + 0.61i across c and −0.03 + 0.62i along c."]}, "run_times": {"this_property": ["r²SCAN single point with independent-particle optics (30 atoms, 80 k-points, 277 empty bands): 44 min on 16 vCPUs (AMD EPYC)."]}}